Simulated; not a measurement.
{"formula": "TlAgNpCl6", "space_group": "P-31c", "property": "Mössbauer parameters", "of": {"nucleus": "237Np"}, "method": {"name": "r²SCAN", "program": "dft", "known_error": "In our tests its isomer shifts missed 6 measured ones by 6 mm/s on average, of a range of 92."}, "notes": ["The parameters are for atoms at rest. They are calculated with harder PAW data than usual. Velocities are for the γ ray of 59.54 keV. They are calculated without the U, on the structure and in the magnetic order that r²SCAN+U gave. The coupling is eQVzz, for the ground level's tabulated quadrupole moment Q of +3886 mb (Stone, IAEA, INDC(NDS)-0833, 2021).", "The isomer shift is against NpAl₂, from the density at the nucleus by a straight line that is fitted to the measured shifts of 6 sites. So few sites, of which only one is in a metal, make the known error itself unsure. The one of Np(VI) was missed by 16 mm/s when it was left out of the fit. We haven't compared this nucleus's calculated couplings with measured ones.", "Spin–orbit coupling is left out, which can move the gradients at and beside Tl and Np. In our tests it moved some heavy elements' by next to nothing, and Bi's in Bi₂Se₃ by over half.", "The gradients are those of the magnetic state, whose order, uneven filling of the orbitals or slight distortion can give a site a gradient or an asymmetry that the structure's symmetry forbids.", "The remaining notes are on the crystal's structure and ground state.", "The ground state's moments on neptunium are the spins alone, without the orbital moments that spin–orbit coupling brings. The real moments on neptunium, and their order, may be quite different, or they may vanish.", "r²SCAN+U can choose the wrong magnetic order, or give one to a crystal that really has none."], "caution": "The crystal's structure or ground state is in some doubt; see the notes after the results.", "values": {"sites": {"Np": {"isomer_shift_mm_per_s": -4, "quadrupole_coupling_mm_per_s": null}}}, "structure": {"cell": {"a": 6.888, "c": 14.214}, "sites": [["Tl", "2b", 0, 0, 0], ["Ag", "2c", "1/3", "2/3", 0.25], ["Np", "2d", "2/3", "1/3", 0.25], ["Cl", "12i", 0.015, 0.3662, 0.6423]], "relaxed_in": "r²SCAN+U (U = 1 eV on Np)", "starting_structure": "a calculated one from the Alexandria database"}, "ground_state": {"method": "r²SCAN+U", "program": "dft", "energy_above_hull_meV_per_atom": 10, "magnetic_order": "ferromagnetic", "kind_of_order_is_decided_in_this_method": false}, "notes_on_the_results": {"notes": ["At Np the calculation gives a quadrupole coupling eQVzz of −8.50 mm/s, from Vzz = −4.35 along c and η = 0, with Vzz in 10²¹ V/m².", "No quadrupole coupling is given as a value, since the f shell may be partly filled, and this calculation can't be relied on for which of its orbitals are filled.", "No hyperfine field is given, since at Np it usually comes mostly from the 5f electrons' orbital moment, which needs spin–orbit coupling.", "The remaining notes are on the crystal's structure and ground state.", "The magnetic order is undecided, since the lowest states are too close to rank with confidence.", "The electrons with a U may settle in several states, and this is the lowest that a search found in this cell."]}, "run_times": {"this_property": ["r²SCAN single point (18 atoms, 32 k-points, spin-polarised): 2.0 min on 4 vCPUs (Intel Xeon).", "r²SCAN single point (18 atoms, 75 k-points, spin-polarised): 15 s on 16 vCPUs (AMD EPYC).", "r²SCAN single point with electric field gradients (18 atoms, 75 k-points, spin-polarised, 800 eV cutoff): 85 s on 16 vCPUs (Intel Xeon).", "Together these used 35 vCPU-minutes."]}}